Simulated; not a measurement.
{"formula": "K3LiZn2F8", "space_group": "P-3m1", "property": "spin–orbit splittings at the band edges", "method": {"name": "r²SCAN with spin–orbit coupling", "program": "dft", "known_error": "In our tests on 11 semiconductors with no atom heavier than tellurium, r²SCAN's split-off energies were typically 5% under the measured ones (in Carrier and Wei, arXiv:cond-mat/0403409), while its gaps are usually too narrow, and its spin splittings have had only one test against measurement (Sakano et al., arXiv:1205.3005)."}, "notes": ["The bands, and so the gap, were made self-consistent with spin–orbit coupling, with no atom moved.", "The crystal has an inversion, which with time reversal keeps every level twofold, so no band's spins are split.", "The remaining notes are on the crystal's structure and ground state.", "The gap of a halide in r²SCAN is typically 25 to 35% too narrow, by our tests."], "structure": {"cell": {"a": 5.688, "c": 7.429}, "sites": [["K", "1a", 0, 0, 0], ["K", "2d", "1/3", "2/3", 0.3729], ["Li", "1b", 0, 0, 0.5], ["Zn", "2d", "1/3", "2/3", 0.7919], ["F", "2d", "1/3", "2/3", 0.0401], ["F", "6i", 0.1623, 0.8377, 0.6721]], "relaxed_in": "r²SCAN", "starting_structure": "a calculated one from the Alexandria database"}, "values": {"r²SCAN_gap_without_the_coupling_eV": 5.57, "r²SCAN_gap_with_the_coupling_eV": 5.56, "valence_top_at": "Γ", "conduction_bottom_at": "Γ", "valence_spin_splitting_meV": 0, "valence_spin_splitting_coefficient_α_eV_Å": 0, "conduction_spin_splitting_meV": 0, "conduction_spin_splitting_coefficient_α_eV_Å": 0}, "ground_state": {"method": "r²SCAN", "program": "dft", "energy_above_hull_meV_per_atom": 95, "magnetic_order": "none"}, "notes_on_the_results": {"notes": ["Without the coupling, neither edge is a threefold level that lies clear of the other bands, so no split-off energy is given."]}, "run_times": {"this_property": ["r²SCAN+SOC single point with band energies (14 atoms, 48 k-points, with a search for the band edges over many further k-points): 18 s on 16 vCPUs (Intel Xeon)."]}}